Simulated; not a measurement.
{"material": "amorphous Ta₅₆Au₃₅Ti₉", "nominal_atomic_percent": {"Au": 35.0, "Ta": 56.0, "Ti": 9.0}, "how_its_cells_were_made": "The learned potential PET-MAD-S 1.6 cooled 6 melts of about 100 atoms (starting temperature 2600 to 2800 K) at 21 to 180 K/ps, with its pressure corrected to DFT's, to 45% of their starting temperature, and then to 300 K in a few ps. VASP, in r²SCAN at one k-point, without spin, then relaxed each glass's atoms and volume at 0 K. So fast a quench leaves more disorder than a real glass has, and the composition may really crystallise or unmix.", "cell": "Number 6 of 6. One cell's values scatter about the glass's.", "atoms_in_the_cell": {"Au": 35, "Ta": 57, "Ti": 9}, "structure": {"method": "A learned potential's quench, relaxed in r²SCAN by VASP.", "cubic_cell_side_angstrom": 12.253, "positions_angstrom": {"Au": [[2.25, 9.69, 10.36], [1.68, 3.49, 6.61], [9.76, 9.87, 11.44], [8.09, 7.13, 1.4], [5.55, 4.15, 3.1], [9.09, 0.16, 2.56], [4.68, 6.93, 7.55], [9.5, 8.14, 3.94], [5.81, 11.2, 2.45], [3.04, 10.37, 1.09], [5.46, 4.89, 5.79], [0.81, 8.56, 0.66], [7.38, 6.71, 6.83], [7.7, 5.92, 3.97], [7.06, 1.45, 5.58], [11.29, 5.16, 10.24], [1.8, 0.48, 0.64], [4.9, 1.26, 7.57], [0.97, 1.4, 9.85], [10.85, 12.21, 9.4], [4.49, 2.48, 10.04], [2.86, 7.53, 5.32], [3.17, 0.03, 10.26], [8.47, 1.25, 10.15], [6.78, 8.65, 3.99], [11.13, 10.29, 1.58], [8.08, 2.75, 3.41], [0.11, 11.05, 11.38], [2.92, 2.46, 2.48], [10.99, 7.51, 11.49], [6.66, 3.35, 8.06], [8.37, 9.82, 1.87], [7.41, 11.36, 11.99], [10.49, 5.3, 1.18], [12.11, 2.62, 0.04]], "Ta": [[4.82, 11.86, 5.26], [6.05, 0.09, 9.75], [4.86, 6.84, 3.05], [3.93, 9.46, 3.44], [7.34, 8.47, 11.11], [10.13, 1.43, 4.93], [5.85, 6.11, 12.17], [9.98, 6.37, 5.96], [11.37, 9.34, 8.99], [8.7, 5.92, 11.2], [11.9, 9.07, 6.1], [6.42, 9.09, 8.59], [2.44, 0.72, 6.54], [0.25, 11.84, 5.2], [8.59, 10.69, 9.21], [8.6, 9.22, 6.55], [3.61, 5.19, 10.64], [11.02, 3.87, 6.62], [4.92, 10.21, 11.16], [5.23, 9.19, 6.1], [0.56, 2.46, 4.44], [6.9, 3.76, 10.77], [10.24, 0.45, 0.02], [6.91, 11.48, 7.21], [4.73, 0.46, 0.25], [4.14, 2.32, 5.01], [2.26, 5.92, 7.66], [5.18, 3.11, 0.56], [1.01, 5.59, 0.03], [9.54, 3.29, 11.66], [2.61, 12.24, 3.6], [3.4, 5.05, 1.38], [9.0, 4.72, 8.55], [9.14, 7.69, 8.91], [1.42, 4.07, 9.45], [2.5, 2.92, 11.92], [7.57, 1.67, 0.65], [10.43, 4.53, 3.93], [0.71, 4.4, 2.41], [2.0, 7.03, 2.78], [0.93, 9.74, 3.4], [12.03, 1.46, 7.24], [5.74, 8.7, 1.16], [4.45, 7.8, 10.16], [7.81, 4.38, 1.3], [3.3, 7.61, 0.33], [1.34, 7.11, 10.16], [4.05, 10.75, 8.14], [11.8, 6.64, 7.96], [2.98, 4.76, 4.34], [10.22, 11.37, 6.83], [9.1, 1.77, 7.61], [0.93, 11.17, 8.0], [0.44, 5.81, 5.04], [8.25, 3.97, 5.86], [12.08, 0.42, 2.55], [1.95, 8.55, 7.86]], "Ti": [[2.52, 10.26, 5.74], [10.39, 2.52, 2.07], [6.6, 6.2, 9.38], [4.02, 3.85, 7.77], [11.57, 7.16, 2.63], [10.34, 10.57, 4.14], [10.97, 2.7, 9.47], [7.66, 11.2, 4.6], [5.77, 1.44, 2.97]]}}, "density": {"method": "The volume that VASP's r²SCAN gave after the learned potential's quench.", "known_error": "Against 31 measured amorphous metals it was 3% high on average, and its root-mean-square error in a change was 9%.", "g_per_cm3": 15.9}, "resistivity": {"method": "Calculated by the Kubo–Greenwood formula, in r²SCAN without spin, by our plane-wave PAW DFT code, at 500 eV on a shifted 3×3×3 mesh. The formula's delta function is broadened to a half-width of 0.1 eV at 1/e of its height. The conductivity is averaged over the axes. The structure is VASP's relaxed one, with no thermal motion, so the temperature enters only by the Fermi function. Spin–orbit coupling, localisation beyond the cell, and a real sample's impurities, voids and surfaces are left out.", "known_error": "It narrowly missed our bar on 93 measured amorphous metals with under 40% of Mn, Fe and Co. It was about 10% low on average, and the root-mean-square error of the logarithm was 26% (32% among films), against 53% for one constant. By a split made afterwards, the 71 that are based on transition metals give 21% against 28%, with 83% of clearly different pairs in the right order, where our bar is 85%. All ten that measure over 300 µΩ cm came out at 0.4 to 0.7 of that. Only one of the 93 held nitrogen, and none was a boride or phosphide of an early transition metal.", "at_300_k_microohm_cm": 181.0, "at_other_broadenings_microohm_cm": {"0.05 eV": 184.0, "0.2 eV": 174.0, "0.4 eV": 167.0}, "notes_on_the_results": {"cautions": ["Among the checked alloys that were calculated at 100 to 200 µΩ cm, one constant did as well as this method (22%), so a small difference from another such alloy may not be real."]}}, "density_of_states": {"method": "Our sums over the same levels, in r²SCAN without spin, by our plane-wave PAW DFT code, each broadened by exp(−x²/s²) with s = 0.15 eV, and counting both spins.", "known_error": "It wasn't checked against measurements. A measured Sommerfeld coefficient is larger than the bare one, by the electrons' coupling to vibrations and spins.", "at_the_fermi_level_per_ev_and_atom": 0.72}, "run_times": ["r²SCAN ground state and Kubo–Greenwood sums in our DFT code (101 atoms): 499 s on 16 vCPUs (AMD EPYC)."]}